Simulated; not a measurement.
{"formula": "Hf3N4", "space_group": "I-43d", "property": "relaxed structure and ground state", "method": {"name": "HSEsol", "program": "dft", "in_general": "The crystal is relaxed with density functional theory in a plane-wave PAW code, using HSEsol, a hybrid of PBEsol with a quarter of exact exchange at short range, with spin. DFT starts from a learned potential's guess (PET-MAD or PET-OMat) where that lies near the starting structure, and from the starting structure too where the guess goes far. A few collinear magnetic orders are tried wherever a moment survives, and the relaxation keeps the starting symmetry unless such an order lowers it. All this is at 0 K, for perfectly ordered crystals, without zero-point energy, spin–orbit coupling, a Hubbard U or long-range dispersion forces. Here r²SCAN relaxes each crystal first and searches its magnetic orders. HSEsol then relaxes it again on a coarser k-mesh, and its energy is corrected to the usual mesh by the change that r²SCAN shows between the two. In HSE06, where we tested it, that leaves an error of about 2 meV per atom in an insulator, and up to 20 in a metal. Where both functionals give a crystal no moments and a gap of over 0.15 eV, and r²SCAN shows that the coarser mesh displaces its structure, that is corrected in the same way.", "caveats": ["HSEsol keeps HSE06's screening length, which HSE06's authors chose partly by its agreement with 13 solids' measured band gaps, and this crystal may have been among them."]}, "values": {"volume_Å3_per_atom": 10.46, "density_g_per_cm3": 13.41, "formation_energy_eV_per_atom": -1.801, "band_gap_eV": 1.9, "least_direct_gap_eV": 1.9, "magnetic_order": "none"}, "structure": {"cell": {"a": 6.641}, "sites": [["Hf", "12a", 0.375, 0, 0.25], ["N", "16c", 0.0682, 0.0682, 0.0682]], "relaxed_in": "HSEsol", "starting_structure": "a measured one from the Crystallography Open Database", "before_relaxation": {"space_group": "I-43d", "cell": {"a": 6.701}, "sites": [["Hf", "12a", 0.375, 0, 0.25], ["N", "16c", 0.063, 0.063, 0.063]]}}, "measured": ["Measured at an unlisted temperature: a = 6.701 Å (Zerr et al., Nature Materials, 2003; COD 1533300). That crystal was made under high pressure. The relaxed volume is 2.7% smaller. In the measured cell, the relaxed fractional coordinates put every atom within 0.06 Å of its measured place."], "notes_on_the_results": {"notes": ["Relaxed Hf₃N₄: space group I-43d, 14 atoms in the primitive cell, 10.46 Å³ per atom, 13.41 g/cm³", "Neighbours: Hf has 8 N (4 at 2.19 and 4 at 2.41 Å) and 12 Hf (8 at 3.11 and 4 at 3.71 Å). N has 6 Hf (3 at 2.19 and 3 at 2.41 Å).", "Formation energy: −1.801 eV per atom, from hcp Hf (space group P6_3/mmc) and N₂ molecules.", "Magnetism: no moments.", "r²SCAN had relaxed the crystal to 10.78 Å³ per atom.", "Band gap (HSEsol): 1.90 eV, direct, at Γ. On this structure r²SCAN's gap is 1.39 eV, and direct."]}, "run_times": {"this_calculation": ["r²SCAN single point, 4 runs (14 atoms): from 8 s (32 k-points) to 14 s (256 k-points) on 4 vCPUs (Intel Xeon), summing to 41 s.", "r²SCAN relaxation (14 atoms, 4×4×4 k-mesh, 4 steps): 6 s on 4 vCPUs (Intel Xeon).", "HSEsol relaxation (14 atoms, 32 k-points, 5 steps): 59 s on 16 vCPUs (AMD EPYC).", "r²SCAN single point with band energies, 2 runs (14 atoms, 4×4×4 k-mesh): 6 s (bands at 2 k-points) and 12 s (bands at 32 k-points) on 4 vCPUs (Intel Xeon).", "HSEsol single point with band energies (14 atoms, 5×5×5 k-mesh, bands at 1 k-point): 29 s on 16 vCPUs (AMD EPYC).", "Together these used 28 vCPU-minutes."]}}